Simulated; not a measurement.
{"formula": "Na2CdGe2S6", "space_group": "Cc", "property": "an insulator's band gap by Slater's half-occupation idea, a semilocal stand-in for GW", "method": {"name": "the DFT-1/2 method, starting from the crystal as relaxed in r²SCAN", "program": "VASP 6.6.1; Quantum ESPRESSO 7.5 for the free atoms' tabulated potentials", "run_in": "PBEsol-1/2", "in_general": "Ferreira, Marques and Teles's method (2008) adds to PBEsol the change in an atom's potential on losing half an electron, cut off to give the widest gap. It is self-consistent, without spin–orbit coupling. Against Tran and Blaha's measured gaps (2017), ours average 0.3 eV too wide for 32 semiconductors (at worst 1.0), and too narrow for five wide-gap oxides (0.5), seven wide-gap halides (1.0), and copper(I) oxide and halides (0.9). Quantum ESPRESSO's atomic code gives that change in the potential, and VASP the levels. Our own scripts trim the change, add it to the PAW data, choose the shells and radii, and find the band edges.", "caveats": ["Its base functional and its rule for d shells were kept here partly because the alternatives overshot measured gaps further, and this crystal may have been among those compared."]}, "values": {"band_gap_in_PBEsol-1/2_in_eV": 3.14, "excess_of_the_least_direct_gap_over_the_band_gap_in_PBEsol-1/2_in_eV": 0}, "structure": {"cell": {"a": 7.338, "b": 12.692, "c": 11.657, "beta": 98.74}, "sites": [["Na", "4a", 0, 0.0091, 0], ["Na", "4a", 0.109, 0.3001, 0.6366], ["Cd", "4a", 0.1693, 0.2503, 0.2895], ["Ge", "4a", 0.0419, 0.6385, 0.512], ["Ge", "4a", 0.3565, 0.0234, 0.7637], ["S", "4a", 0.0962, 0.0553, 0.2746], ["S", "4a", 0.1125, 0.4327, 0.8468], ["S", "4a", 0.304, 0.3417, 0.1265], ["S", "4a", 0.3497, 0.1864, 0.8159], ["S", "4a", 0.3707, 0.2804, 0.485], ["S", "4a", 0.3908, -0.0012, 0.575]], "relaxed_in": "r²SCAN", "starting_structure": "a measured one from the Crystallography Open Database"}, "notes_on_the_results": {"notes": ["Band gap in PBEsol-1/2, by VASP, on the structure that r²SCAN gave: 3.14 eV, direct, at Γ.", "In plain PBEsol, the valence top's projection on the atoms' orbitals is 90% S p. Half an electron was taken from S 3p.", "The radius was scanned on a coarser k-mesh, where plain PBEsol gives a gap of 2.25 eV. With S 3p's potential cut off at 1.57, 1.83 and 2.14 Å, the gap is 3.00, 3.14 and 2.97 eV, so 1.82 Å was taken, at the peak of a curve through those.", "With the correction, the projection is 88% S p at the valence top, and 39% S p, 38% Ge s and 12% S s at the conduction bottom.", "Band gap in r²SCAN itself, by our DFT code in the ground state: 2.80 eV, direct, at Γ."]}, "run_times": {"this_calculation": ["VASP, PBEsol-1/2 ground state and band-edge search, with the coarser runs that choose the correction (22 atoms, 18 k-points): 11 min on 16 vCPUs (AMD EPYC)."]}}